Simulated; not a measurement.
{"formula": "AuZn", "space_group": "P2/m", "property": "relaxed structure and formation energy", "method": {"name": "r²SCAN", "program": "dft", "known_error": "On alloys and other crystals with few anions or none in our tests, it missed measured formation enthalpies by 0.05 eV per atom and volumes by 1.5% on average. Its competing phases and elements may have used any of our builds. Put on one zero, their energies agreed within 0.13 meV per atom in nine of ten, but about one magnetic run in fifty ended in another state."}, "notes": ["A learned potential took the relaxation's first steps, and DFT finished it. No distortion of lower symmetry was looked for, except any that an order of spins or orbitals brings, so the crystal may be unstable against one.", "The values with spin–orbit coupling rest on a further run, with no atom moved. All the others leave it out.", "The hull is built from a list of measured and predicted phases of these elements, in the same method. Most of those were relaxed by a learned potential and then loosely by DFT, which in a few left the potential's cell as it was.", "In our tests the cohesive energies of 22 transition metals missed by 0.4 eV per atom on average, and a compound carries its elements' errors in proportion.", "The states at the Fermi level are averaged over about 0.1 eV.", "A label such as Au1 counts that element's sites, in the structure's order.", "The formation energy is relative to fcc Au and hcp Zn.", "A real form can lie above another if it is made at high pressure or temperature. DFT can also misrank two forms, as r²SCAN puts rutile above anatase, and hcp Co above bcc."], "structure": {"cell": {"a": 4.477, "b": 3.128, "c": 7.069, "beta": 108.84}, "sites": [["Au", "1a", 0, 0, 0], ["Au", "2m", 0.3155, 0, 0.6678], ["Zn", "1e", 0.5, 0.5, 0], ["Zn", "2n", 0.1864, 0.5, 0.3343]], "relaxed_in": "r²SCAN", "before_relaxation": {"source": "a calculated one from the Open Quantum Materials Database", "space_group": "P2/m", "cell": {"a": 4.747, "b": 2.97, "c": 7.186, "beta": 106.64}, "sites": [["Au", "1a", 0, 0, 0], ["Au", "2m", 0.2622, 0, 0.6715], ["Zn", "1e", 0.5, 0.5, 0], ["Zn", "2n", 0.2472, 0.5, 0.3378]]}}, "values": {"formation_energy_eV_per_atom": -0.222, "energy_above_hull_meV_per_atom": 10, "cohesive_energy_eV_per_atom": 2.67, "band_gap_eV": 0.0, "states_at_fermi_level_per_eV_per_atom": 0.22, "unenhanced_sommerfeld_coefficient_mJ_per_K2_per_mol_of_atoms": 0.53, "density_g_per_cm3": 13.95, "volume_Å3_per_atom": 15.61, "magnetic_order": "none", "formation_energy_with_spin_orbit_eV_per_atom": -0.228, "band_gap_with_spin_orbit_eV": 0.0, "states_at_fermi_level_with_spin_orbit_per_eV_per_atom": 0.23, "dimensions_of_bonding": 3, "is_polar": false, "nearest_neighbours_Å": {"Au–Zn": 2.72}, "neighbours": {"Au1": "8 Zn at 2.73 Å and 6 Au (2 at 3.11, 2 at 3.13 and 2 at 3.20 Å)", "Au2": "8 Zn (2 at 2.72 and 6 at 2.73 Å) and 5 Au at 3.05 to 3.20 Å", "Zn1": "8 Au (4 at 2.72 and 4 at 2.73 Å) and 6 Zn (2 at 3.11, 2 at 3.13 and 2 at 3.22 Å)", "Zn2": "8 Au at 2.73 Å and 6 Zn at 3.02 to 3.29 Å"}, "lowest_mixture_of_other_formulas": [{"formula": "Au6Zn5", "space_group": "P6_3/mcm", "share_of_atoms": 0.688, "formation_energy_eV_per_atom": -0.199, "structure_is_by_analogy": true}, {"formula": "Au2Zn3", "space_group": "Cmcm", "share_of_atoms": 0.312, "formation_energy_eV_per_atom": -0.211, "structure_is_from": "Alexandria"}], "energy_above_that_mixture_meV_per_atom": -19}, "measured": ["Measured at an unlisted temperature, in space group Pm-3m: a = 3.147 Å (Matsuo et al., Transactions of the Japan Institute of Metals, 1981; COD 1510322). The relaxed volume is 0.2% larger. The relaxed crystal is less symmetric than the measured one: its cell's shape differs by strains of up to 0.7%, and its atoms are displaced by up to 0.09 Å. The measured crystal has a third as many atoms in its primitive cell.", "The measured bulk modulus is 138.4 GPa, for the crystal whose published structure has space group Pm-3m (quoted by Alsalmi et al., Physical Review Materials, 2018).", "The measured melting point is 1031 K, at 48.5 at.% Zn, for the crystal whose published structure has space group Pm-3m (assessed by the Alloy Phase Diagram Program).", "Measured on AuZn (CsCl type, Pm-3m): band gap 0 eV (a metal, no gap).", "Measured on AuZn (Pm-3m): formation enthalpy -0.239 eV/atom (298 K).", "Measured on AuZn (Pm-3m): formation enthalpy -46.1 kJ/mol, or -0.239 eV/atom (298 K).", "Measured on ZnAu (Pm-3m): volume 15.58 Å³/atom (diffraction).", "Measured on ZnAu (Pm-3m): volume 16.23 Å³/atom (diffraction)."], "notes_on_the_results": {"notes": ["The crystal lies 10 meV per atom above another structure of this formula, one built by analogy with a form of AuBe, in space group P2_13. That structure has a formation energy of −0.232 eV per atom and 15.9 Å³ per atom, and is listed with 8 atoms in its primitive cell. On its own mesh of k-points, that structure's gap is zero in r²SCAN.", "Another structure of this formula, a measured one (COD 1510322) in space group Pm-3m, is level with the crystal, and has nearly the same volume.", "No lower state came from starting with parallel spins."]}, "run_times": {"relaxation_and_ground_state": ["The learned potential PET-MAD, first guess at the structure, which DFT may not use (6 atoms): 11 s on 4 vCPUs (AMD EPYC).", "r²SCAN single point, 5 runs (6 atoms): from 14 s (96 k-points, spin-polarised) to 31 s (968 k-points) on 4 vCPUs (Intel Xeon), summing to 1.7 min.", "r²SCAN relaxation, 3 runs (6 atoms): from 6 s (384 k-points, 2 steps) to 30 s (384 k-points, 16 steps) on 16 vCPUs, summing to 59 s.", "r²SCAN single point with band energies (6 atoms, 486 k-points, bands at 606 k-points): 13 s on 16 vCPUs (Intel Xeon).", "r²SCAN single point with density of states (6 atoms, 216 k-points, 1,728-point k-mesh for the density of states): 7 s on 16 vCPUs (Intel Xeon).", "r²SCAN+SOC single point with density of states (6 atoms, 216 k-points, 1,728-point k-mesh for the density of states): 38 s on 16 vCPUs (Intel Xeon).", "Together these used 39 vCPU-minutes."]}}